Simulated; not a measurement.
{"formula": "BaCa2F7", "space_group": "C2/m", "property": "Bader charges", "method": {"name": "r²SCAN, with Bader's analysis of the density", "program": "our DFT code", "known_error": "In our tests on over 100 crystals, our DFT code's and VASP's mean charges of an element differed by 0.01 e in the median, and by about 0.3 e at most, in perchlorates, where our DFT code's match a calculation with all the electrons."}, "notes": ["Sites are numbered by element in the order of the structure's list, and are given only where an element's atoms differ by 0.05 e or more.", "A Bader charge is not an oxidation state: in a salt it's usually smaller, and in an alloy it also counts how the atoms share the space.", "Our own script averages the atoms' charges, and gives any maximum of the density on a bond between two like atoms of a non-metal or metalloid to those atoms.", "The remaining notes are on the crystal's structure and ground state.", "Where the moments lie on non-metals, the gap in r²SCAN can be far narrower than a hybrid functional's.", "r²SCAN can choose the wrong magnetic order, or give one to a crystal that really has none."], "values": {"mean_charges_e": {"Ba": 1.73, "Ca": 1.7, "F": -0.73}, "charges_of_unlike_sites_e": {"F1": -0.48, "F2": -0.82, "F3": -0.83, "F4": -0.68}, "mean_basin_volumes_Å3": {"Ba": 21.0, "Ca": 11.7, "F": 14.0}}, "structure": {"cell": {"a": 18.167, "b": 4.026, "c": 3.948, "beta": 99.65}, "sites": [["Ba", "2a", 0, 0, 0], ["Ca", "4i", 0.3252, 0, 0.3082], ["F", "2d", 0, 0.5, 0.5], ["F", "4i", 0.1099, 0, 0.6461], ["F", "4i", 0.2571, 0, 0.7551], ["F", "4i", 0.4046, 0, 0.8411]], "relaxed_in": "r²SCAN", "starting_structure": "a calculated one from the Alexandria database"}, "ground_state": {"method": "r²SCAN", "program": "our DFT code", "energy_above_hull_meV_per_atom": 52, "magnetic_order": "ferromagnetic"}, "notes_on_the_results": {"notes": ["The remaining notes are on the crystal's structure and ground state.", "The crystal's relaxation began in space group I4/mmm with 10 atoms in the primitive cell, and didn't keep that symmetry."]}, "run_times": {"this_property": ["Our DFT code, r²SCAN single point with Bader charges (20 atoms, 400 k-points, spin-polarised): 76 s on 16 vCPUs (AMD EPYC)."]}}